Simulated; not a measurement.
{"formula": "RbAuI2Br", "space_group": "C2/m", "property": "band gap", "method": {"name": "HSE06, without phonons or spin–orbit coupling, but for the values that name the coupling", "program": "dft", "known_error": "In our one test on a compound with trivalent Cu, Ag or Au, the mixed-valent AgO, HSE06's gap was a few tenths of an eV narrower than the measured one, though it often overstates other metals' gaps between d levels."}, "notes": ["HSE06's band edges were sought on its k-mesh, at points where the ground state's bands lie at or near their edges, and where its own levels pointed to a narrower gap. So a place that symmetry doesn't fix is usually taken from those bands, and is only rough.", "The change that spin–orbit coupling makes to the gap is from HSE06 made self-consistent with it.", "Coordinates of k are in the reciprocal axes of the conventional cell."], "structure": {"cell": {"a": 13.279, "b": 7.899, "c": 8.397, "beta": 123.02}, "sites": [["Rb", "4i", 0.2438, 0, 0.7671], ["Au", "2a", 0, 0, 0], ["Au", "2d", 0, 0.5, 0.5], ["I", "8j", 0.0303, 0.2618, 0.3023], ["Br", "4i", 0.2188, 0, 0.158]], "relaxed_in": "r²SCAN+rVV10", "starting_structure": "a calculated one, made by putting other elements into a structure from the Materials Project or the Crystallography Open Database and relaxing it with the learned potential PET-OMat"}, "values": {"band_gap_eV": 0.68, "gap_type": "indirect", "valence_top_at": "near k = (0.5, 0, −0.43)", "conduction_bottom_at": "near k = (0, 0.5, 0)", "least_direct_gap_eV": 0.74, "least_direct_gap_at": "near k = (0, 0.48, 0)", "band_gap_with_spin_orbit_eV": 0.6, "least_direct_gap_with_spin_orbit_eV": 0.7}, "ground_state": {"method": "r²SCAN+rVV10", "program": "dft", "energy_above_hull_meV_per_atom": 0, "band_gap_eV": 0.42, "band_gap_with_spin_orbit_eV": 0.34, "magnetic_order": "none"}, "notes_on_the_results": {"notes": ["The coupling changes the ground state's gap by at most a third, and on average narrows its direct gaps by under a third of the least one, so the bands are taken not to be inverted by it.", "In hindsight, the test on AgO probably shows no error of HSE06's."]}, "run_times": {"this_property": ["HSE06 single point with band energies, 3 runs (10 atoms): from 33 s (16 k-points, bands at 9 k-points) to 68 s (48 k-points, bands at 9 k-points) on 16 vCPUs (Intel Xeon), summing to 2.4 min.", "HSE06+SOC single point with band energies (10 atoms, 3×3×3 k-mesh, bands at 4 k-points): 3.9 min on 32 vCPUs (Intel Xeon).", "Together these used 2.7 vCPU-hours."]}}